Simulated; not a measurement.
{"formula": "K2Ba2O3", "space_group": "C2/m", "property": "orbital make-up of the electronic states", "method": {"name": "r²SCAN+rVV10, with Löwdin's projections of the states", "program": "our DFT code", "known_error": "In our tests on 61 crystals, our DFT code and VASP agreed within 0.05 eV on a centre and 1 point on a share nine times in ten, but another choice of orbitals often changes a share by 10 to 60% of itself, and typically moves a centre by 0.1 eV, or by 0.3 for an early metal's d and 0.7 for a metal's p."}, "notes": ["Our DFT code projects the states on free atoms' orbitals, made orthogonal by Löwdin's method, and our own script averages over energy, so counts and shares are approximate.", "A shell's centre is the mean energy of the middle 80% of its filled states, over all its element's atoms, and its marks are the means around their 10% and 90% points. Its count includes its share of the bonds, so a formally empty shell has one too.", "What a shell has below the lowest energy that is counted, as in the 2s bands of N, O and F, is left out, so its count can be short.", "Energies are from the valence-band top, and states are counted down to −12 eV, or −17 for K 3p and Ba 5p. A shell may have gaps between its marks, so its centre is a mean and needn't be a level. Weight in a distant band can pull a mark far out, and the centre too.", "The shares of the highest filled and the lowest empty state are means over any states that are degenerate with them. Those within 0.3 eV can differ, since a flatter band nearby can outweigh that state.", "The empty d shell of Ba is projected on for the shares, and not for the counts.", "The d shell of Ba is wide enough to take in part of the neighbours' states, so its weight in the filled states can be too high.", "These states are calculated without spin–orbit coupling, which would split Ba 5p.", "The remaining notes are on the crystal's structure and ground state.", "The gap in r²SCAN+rVV10 is typically 20 to 30% too narrow, by our tests."], "caution": "Some of these results are doubtful; see the notes after them.", "values": {"filled_shells": {"K 3p": {"electrons_per_atom": 6.0, "centre_eV": -13.29, "lower_mark_eV": -13.5, "upper_mark_eV": -13.0}, "Ba 5p": {"electrons_per_atom": 5.9, "centre_eV": -11.04, "lower_mark_eV": -11.7, "upper_mark_eV": -10.6}, "O 2p": {"electrons_per_atom": 5.4, "centre_eV": -0.83, "lower_mark_eV": -1.4, "upper_mark_eV": -0.2}}, "shares_within_0.3_eV_of_the_valence_band_top_percent": {"O 2p": 88, "Ba 5d": 4, "the rest": 8}, "shares_within_0.3_eV_of_the_conduction_band_bottom_percent": {"Ba 5d": 21, "O 2p": 6, "the rest": 72}, "shares_of_the_highest_filled_state_percent": {"O 2p": 90, "Ba 5d": 1, "the rest": 9}, "shares_of_the_lowest_empty_state_percent": {"Ba 5d": 18, "O 2p": 3, "the rest": 79}}, "structure": {"cell": {"a": 13.156, "b": 3.906, "c": 6.727, "beta": 105.27}, "sites": [["K", "4i", 0.1568, 0, 0.3576], ["Ba", "4i", 0.3765, 0, 0.102], ["O", "2a", 0, 0, 0], ["O", "4i", 0.2327, 0, 0.7703]], "relaxed_in": "r²SCAN+rVV10", "starting_structure": "a calculated one from the Alexandria database"}, "ground_state": {"method": "r²SCAN+rVV10", "program": "our DFT code", "energy_above_hull_meV_per_atom": 50, "magnetic_order": "none"}, "notes_on_the_results": {"notes": ["The highest energy at which K 3p holds most of the states is −12.87 eV, and the next band begins 1.30 eV above that. The highest energy at which Ba 5p holds most of the states is −10.57 eV, and the next band begins 8.90 eV above that.", "The rest of the states lies in shells that aren't named, such as most elements' outer s, or in no orbital, as between the atoms. At the conduction-band bottom it is so large that the named shells are a poor description. Most metals' empty p shells aren't projected on, so their neighbours' counts and shares take in part of that weight.", "The remaining notes are on the crystal's structure and ground state.", "Learned potentials relaxed some other structures of this formula and put them higher, and DFT didn't calculate them, so one may still be lower."]}, "run_times": {"this_property": ["Our DFT code, r²SCAN+rVV10 single point with density of states, 2 runs (7 atoms, 196 k-points, 2,025-point k-mesh for the density of states): 31 to 35 s each on 16 vCPUs (Intel Xeon).", "Of these, the runs added for the analysis of the shells (methods run: r²SCAN+rVV10) used 8.3 vCPU-minutes.", "Of these, the runs added for the analysis of the band edges (methods run: r²SCAN+rVV10) used 9.3 vCPU-minutes.", "A calculation may also rest on runs that weren't added for it."]}}